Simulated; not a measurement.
{"formula": "SrLaCuGaO5", "space_group": "Cm", "property": "spontaneous polarisation and its reversal", "method": {"name": "r²SCAN, by the Berry phase along a path from a relaxed non-polar structure, at 0 K", "program": "The DFT code, with our own scripts for that structure, the path, the branch and the barrier", "known_error": "In our tests on 22 ferroelectric phases, the polarisation at 0 K was typically 28% from the one measured at finite temperature and usually too high, by half or more in all five with barriers under 5 meV per atom. At worst it was 6.6 times the measured one in SrBi₂Ta₂O₉ and 3.5 times in Sn₂P₂S₆, or 1.9 and 2.3 times other published values, which we took up only after seeing those misses. No measurement tests the barrier or the field."}, "notes": ["The polarisation by this route is the change from the reference, a non-polar structure halfway to the reversed crystal, on the one branch that the Berry phase follows over 7 points of a path from there to the crystal, which are interpolated and not relaxed. It is the charge that this route carries, and one that moves other atoms, or turns whole molecules, can give another size or the opposite sign.", "The components add as vectors along the cell's oblique axes, and so aren't projections.", "The reference was relaxed with its symmetry held, and is given with its own axes, origin and order of sites.", "The reference is the top of the path. Another route could be easier.", "The ideal field comes from the path's steepest slope of the energy against the polarisation, with the whole crystal turning over at once. Real crystals switch at far lower fields, by moving the walls between domains, if they don't break down first.", "The search went on to far references, which take a large shear, or a shift of over 1.2 Å for some atom or 0.56 Å as a root mean square.", "Of five far references that were found, DFT was given only the one that a learned potential, PET-OMat, chose after relaxing each itself. No value here is the potential's.", "References were sought only in the crystal's primitive cell. An antipolar order that needs a larger cell wasn't tried, and could lie far lower, even below the crystal.", "Beside a near reference, a far one is taken for the top of the polar well only where a firm path with a low barrier leads to it.", "The remaining notes are on the crystal's structure and ground state.", "r²SCAN can choose the wrong magnetic order, or give one to a crystal that really has none."], "caution": "Some of these results are doubtful; see the notes after them.", "structure": {"cell": {"a": 7.674, "b": 16.535, "c": 5.326, "beta": 133.81}, "sites": [["Sr", "4b", 0, 0.1399, 0], ["La", "4b", 0.0341, 0.3531, 0.036], ["Cu", "4b", 0.0179, 0.2499, 0.5172], ["Ga", "2a", 0.0746, 0, 0.6159], ["Ga", "2a", 0.4412, 0, 0.475], ["O", "2a", 0.1321, 0, 0.0212], ["O", "2a", 0.3887, 0, 0.7805], ["O", "4b", 0.0595, 0.3998, 0.5238], ["O", "4b", 0.2655, 0.2452, 0.016], ["O", "4b", 0.2694, 0.2438, 0.5201], ["O", "4b", 0.444, 0.4015, 0.4168]], "relaxed_in": "r²SCAN", "starting_structure": "a calculated one from the Alexandria database"}, "values": {"spontaneous_polarisation_μC_per_cm2": null, "switching_barrier_upper_bound_meV_per_atom": 171, "polar_well_depth_upper_bound_meV_per_atom": 171, "ideal_switching_field_upper_bound_MV_per_cm": 93.8, "polarisation_by_this_route_μC_per_cm2": 34.2, "its_components_along_the_axes_μC_per_cm2": {"a": 9.6, "c": 40.1}, "quanta_between_branches_μC_per_cm2": {"a": 50.4, "c": 35.0}, "shifts_along_the_polarisation_Å": {"Sr": 0.17, "La": 0.22, "Cu": 0.18, "Ga1": 0.47, "Ga2": 0.28, "O1": -0.26, "O2": -0.52, "O3": 0.05, "O4": 0.19, "O5": 0.19, "O6": -0.04}, "reference_band_gap_eV": 0.62, "reference_energy_above_the_crystal_meV_per_atom": 171, "reference_structure": {"space_group": "I4/mmm", "cell": {"a": 5.29, "c": 16.954}, "sites": [["Sr", "4e", 0, 0, 0.1409], ["La", "4e", 0, 0, 0.3535], ["Cu", "4d", 0, 0.5, 0.25], ["Ga", "4c", 0, 0.5, 0], ["O", "2a", 0, 0, 0], ["O", "2b", 0, 0, 0.5], ["O", "8f", 0.25, 0.25, 0.25], ["O", "8g", 0, 0.5, 0.1041]]}}, "ground_state": {"method": "r²SCAN", "program": "dft", "energy_above_hull_meV_per_atom": 10, "magnetic_order": "antiferromagnetic"}, "notes_on_the_results": {"notes": ["The polarisation is given as this route's and not as the crystal's, since the route carries so little charge for its barrier that a field is unlikely to drive it.", "The shifts of the crystal's sites run from the reference to the crystal, and are measured from the mean of the O atoms. The largest shift in any direction is 0.79 Å, of O.", "The path has a gap at every point that was calculated.", "A far one, in space group P-1, lies 91.2 meV per atom above the crystal. It gives no polarisation, since its moments aren't the crystal's.", "The remaining notes are on the crystal's structure and ground state.", "Without a U, the gap in r²SCAN of a compound with moments on an open d shell can be several times too narrow."]}, "run_times": {"this_property": ["r²SCAN relaxation, 5 runs (18 atoms, spin-polarised): from 36 s (72 k-points, 8 steps) to 97 s (96 k-points, 12 steps) on 16 vCPUs (AMD EPYC), summing to 5.1 min.", "r²SCAN single point (18 atoms, 147 k-points, spin-polarised): 33 s on 4 vCPUs (AMD EPYC).", "r²SCAN single point with band energies, 6 runs (18 atoms, spin-polarised): from 15 s (147 k-points, bands at 9 k-points) to 57 s (200 k-points, bands at 345 k-points) on 16 vCPUs (AMD EPYC), summing to 3.3 min.", "r²SCAN single point with Berry-phase polarisation (18 atoms, 5×5×5 k-mesh, spin-polarised): 25 s on 4 vCPUs (AMD EPYC).", "r²SCAN single point with Berry-phase polarisation, 6 runs (18 atoms, 5×5×5 k-mesh, spin-polarised): 32 to 42 s each on 16 vCPUs (AMD EPYC), summing to 3.5 min.", "The learned potential PET-OMat, screening of polarisation-switching paths (18 atoms, 5 paths): 35 s on 4 vCPUs (AMD EPYC).", "Together these used 3.3 vCPU-hours."]}}